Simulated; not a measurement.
{"formula": "CuGaTeSe", "space_group": "Cc", "property": "point defect", "of": {"defect": "Ga vacancy"}, "method": {"name": "r²SCAN+rVV10 supercell at one k-point, searched from several starting structures in PBEsol, corrected for its size, and set against HSE06's band edges", "program": "VASP 6.6.1, with our DFT code for the band edges and the permittivity, and pydefect 0.10.1 for the correction"}, "notes": ["Charges from +1 to −3 were calculated, in a supercell of 48 atoms whose images lie 10.8 Å apart. There, at one mean-value k-point, away from Γ, VASP relaxed 30 defect structures with PBEsol, and then, with r²SCAN+rVV10, the best at each charge that the defect held. A relaxation stops, often at its first step in the second functional, once it is predicted to gain under 4 meV more in the first or 8 meV in the second, and that gain is counted. One that runs out of steps may have up to 50 meV left. The size correction (after Kumagai and Oba) uses a static permittivity of 12.4 to 13.5 by axis.", "At a charge of −1 or above, the vacancy's holes can bond the anions around it in many ways. So further starting structures brought those anions together, or moved one towards the empty site. The most promising new structures, if any, were also relaxed in r²SCAN+rVV10, and count where it finds them clearly lower. A still lower one isn't ruled out.", "The remaining notes are on the crystal's structure and ground state.", "r²SCAN+rVV10 puts Cu's and Ag's filled d levels too high, so such a compound's gap is typically 0.6 to 1.1 eV too narrow, and can close."], "caution": "Some of these results are doubtful; see the notes after them.", "structure": {"cell": {"a": 8.189, "b": 8.187, "c": 7.026, "beta": 125.01}, "sites": [["Cu", "4a", 0, 0.138, 0], ["Ga", "4a", 0.0242, 0.3854, 0.4995], ["Te", "4a", 0.1337, 0.1195, 0.7503], ["Se", "4a", 0.1417, 0.3725, 0.2492]], "relaxed_in": "r²SCAN+rVV10", "starting_structure": "a calculated one from the Open Quantum Materials Database"}, "values": {"host_band_gap_eV": 1.36, "stable_charges": [0, -1, -2, -3], "further_charges_may_be_stable": true, "transition_levels": [{"charges": "0/-1", "above_valence_band_eV": 0.04, "below_conduction_band_eV": 1.32, "kind": "shallow acceptor"}, {"charges": "-1/-2", "above_valence_band_eV": 0.28, "below_conduction_band_eV": 1.08}, {"charges": "-2/-3", "above_valence_band_eV": 0.58, "below_conduction_band_eV": 0.78}], "formation_energy_with_fermi_level_at_valence_band_top_eV": {"0": 2.37, "-1": 2.4, "-2": 2.68, "-3": 3.26}, "formation_energy_with_fermi_level_in_mid_gap_eV": 1.22, "growth_for_these_energies": {"favours_the_defect": "most", "chemical_potentials_from_elements_at_0_K_eV": {"Ga": -1.12}, "in_equilibrium_with": ["the phases into which the crystal would decompose, in its place", "elemental Te", "solid CuGaTe₂ from the Materials Project", "solid Cu₂GaTe₃ from Alexandria"]}, "opposite_growth": {"chemical_potentials_from_elements_at_0_K_eV": {"Ga": -0.47}, "in_equilibrium_with": ["the phases into which the crystal would decompose, in its place", "solid CuGaSe₂ from the Materials Project", "solid Cu₅Ga (structure by analogy)", "solid GaSe from the Materials Project"], "adds_to_formation_energy_eV": 0.66}, "unpaired_electrons": {"-1": 0, "-2": 1, "-3": 0}}, "ground_state": {"method": "r²SCAN+rVV10", "program": "our DFT code", "energy_above_hull_meV_per_atom": 14, "magnetic_order": "none"}, "notes_on_the_results": {"notes": ["Aligned by the mean electrostatic potential, HSE06's valence-band top lies 0.47 eV below r²SCAN+rVV10's, and its conduction-band bottom 0.23 eV above r²SCAN+rVV10's, whose gap is 0.67 eV with the supercell's settings. These values leave out spin–orbit coupling, which narrows the ground state's gap by 0.08 eV. Unless it is said below, a deep level stays put while those edges move, so its depth changes by that edge's shift.", "The level (0/−1) is shallow: no deeper state of its hole was found by a search that began in PBEsol, and a hydrogen-like model with a calculated band mass of 0.41 free-electron masses binds it by roughly 0.035 eV. At a charge of −1 and −2 the hole has a wide orbital made of the band's own states, so that hole's energy is counted from the valence-band top, and moves with it from r²SCAN to HSE06.", "At a charge of −3, its 2 nearest Se (at first 2.45 Å away) move about 0.1 Å inwards, and its 2 nearest Te (at first 2.62 Å away) move about 0.25 Å inwards. At a charge of −2, with one unpaired electron, its 2 nearest Se (at first 2.45 Å away) move about 0.1 Å inwards, and its 2 nearest Te (at first 2.62 Å away) move about 0.2 Å inwards. At a charge of −1, its 2 nearest Se (at first 2.45 Å away) move about 0.1 Å inwards, and its 2 nearest Te (at first 2.62 Å away) move about 0.2 Å inwards.", "These energies put the crystal 14 meV per atom above its competing phases of other formulas, which is within the functional's error, so it is taken as level with them, which narrows the chemical potentials' range or fixes them.", "The following capture's numbers are only for information, and aren't settled, since a carrier has a wide orbital, which so small a cell confines. At a charge of −2 the defect can capture an electron from the conduction-band bottom, which frees 0.78 eV. The atoms then move, by 1.8 amu^½ Å in mass-weighted distance, and give 0.07 eV to phonons, so the emission peaks at 0.71 eV. They relax too little within the cell for the phonons' energy to be told from noise, but by a classical estimate the band is 0.14 eV wide at half its height at 300 K. As it came, that energy is 16 meV, for a Huang–Rhys factor of 4.2, which is only for information. The two states' parabolas cross 1.9 eV up, which is the classical barrier to capture without light. Any error in HSE06's gap passes into these energies.", "With the Fermi level at the conduction-band bottom, Cu on Ga's site and a distant vacancy of Cu together cost 1.1 eV less, so there this vacancy may turn into such a pair.", "With the Fermi level less than 0.27 eV below the conduction-band bottom its energy is below zero, so it would form until it had pushed the Fermi level back.", "The size correction reaches 1.8 eV, so the energy at a charge of −3 is less sure."], "on_the_method": {"known_error": "This sort of defect wasn't checked systematically, but donors' levels deeper than 0.1 eV were 0.4 eV from measured ones on average, and anion vacancies' 0.6 eV; formation energies were 0.5 eV off for Schottky and Frenkel pairs, nearly all in halides, and a like calculation of neutral oxygen vacancies was 0.8 eV off."}}, "run_times": {"this_property": ["Our DFT code, r²SCAN single point, 2 runs (8 atoms): 7 s (60 k-points) and 16 s (200 k-points) on 4 vCPUs (AMD EPYC).", "Our DFT code, r²SCAN single point with band energies (8 atoms, 128 k-points, bands at 172 k-points): 19 s on 16 vCPUs (AMD EPYC).", "Our DFT code, r²SCAN single point with band energies (8 atoms, 128 k-points, bands at 5 k-points): 12 s on 4 vCPUs (AMD EPYC).", "Our DFT code, HSE06 single point with band energies (8 atoms, 75 k-points, bands at 2 k-points): 2.0 min on 16 vCPUs (AMD EPYC).", "Our DFT code, r²SCAN single point with band energies (8 atoms, 100 k-points, bands at 4 k-points): 14 s on 4 vCPUs (AMD EPYC).", "Our DFT code, r²SCAN DFPT Γ-point phonons, permittivity and Born charges with their ground state (8 atoms, 200 k-points, further k-points of its own for the field's response): 4.8 min on 16 vCPUs (AMD EPYC).", "pydefect, finite-size charge corrections, 32 runs: 2 to 3 s each on 4 vCPUs, summing to 73 s.", "Its runs, timed or not, include those on the perfect crystal, and any on an element, but not those behind its hull of competing phases."]}}